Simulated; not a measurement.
{"formula": "C14H12Br2HgN2O4", "space_group": "C2/c", "property": "effective masses", "method": {"name": "r²SCAN+rVV10 without spin–orbit coupling or phonons, as the bare bands' conductivity masses, averaged over each edge's carriers at 300 K", "program": "The DFT code and BoltzTraP2 26.3.1", "known_error": "We have no test on bands as narrow as its holes', whose masses depend strongly on the functional, and whose real carriers often hop as small polarons, while in our tests the electrons' masses of 12 semiconductors were 8% off HSE06's."}, "notes": ["A carrier's mass is the harmonic mean over directions.", "The distance to the next band is the least at one k-point, among the states within 0.1 eV of the edge.", "Spin–orbit coupling on its heavy atoms can change the masses markedly.", "Values are capped at 50 mₑ. A heavier mass is only rough, and the interpolation's noise can make it far too light.", "Coordinates of k are in the reciprocal axes of the conventional cell.", "The remaining notes are on the crystal's structure and ground state.", "The gap in r²SCAN+rVV10 is typically 20 to 30% too narrow, by our tests."], "caution": "Some of these results are doubtful; see the notes after them.", "structure": {"cell": {"a": 22.808, "b": 4.679, "c": 15.395, "beta": 104.53}, "sites": [["N", "8f", 0.072, 0.2194, 0.2065], ["H", "8f", 0.0234, 0.2018, 0.0744], ["H", "8f", 0.0883, 0.1772, 0.5324], ["H", "8f", 0.1255, 0.2166, 0.3361], ["H", "8f", 0.1757, 0.3683, 0.6531], ["H", "8f", 0.1994, 0.2435, 0.0494], ["H", "8f", 0.2169, 0.462, 0.486], ["Hg", "4e", 0, 0.5368, 0.25], ["C", "8f", 0.0619, 0.114, 0.1233], ["C", "8f", 0.0983, 0.0962, 0.6004], ["C", "8f", 0.1191, 0.1241, 0.2698], ["C", "8f", 0.1463, 0.2015, 0.6665], ["C", "8f", 0.1573, 0.0878, 0.7527], ["C", "8f", 0.2071, 0.2055, 0.8243], ["C", "8f", 0.2351, 0.352, 0.0264], ["O", "8f", 0.2195, 0.0402, 0.8984], ["O", "8f", 0.2331, 0.4268, 0.8178], ["Br", "8f", 0.0645, 0.3445, 0.9045]], "relaxed_in": "r²SCAN+rVV10", "starting_structure": "a measured one from the Crystallography Open Database"}, "values": {"electron_mass_mₑ": 2.3, "electron_masses_by_direction_mₑ": {"at 12° from the normal to the ab plane": 1.4, "along b": 2.7, "at 12° from a": 4.3}, "electron_density_of_states_mass_mₑ": 2.2, "effective_density_of_conduction_states_at_300_K_per_cm3": 8e+19, "conduction_bottom_at": "zone-boundary point k = (1, 0, 0)", "distance_to_the_next_conduction_band_eV": 0.0, "hole_mass_mₑ": 5.4, "hole_masses_by_direction_mₑ": {"along c": 3.5, "along b": 3.8, "normal to the bc plane": "over 50"}, "hole_density_of_states_mass_mₑ": 7.1, "effective_density_of_valence_states_at_300_K_per_cm3": 4.8e+20, "valence_top_at": "near k = (0.44, 0, −0.56)", "distance_to_the_next_valence_band_eV": 0.0}, "ground_state": {"method": "r²SCAN+rVV10", "program": "dft", "energy_above_hull_meV_per_atom": 248, "magnetic_order": "none"}, "notes_on_the_results": {"notes": ["Holes, whose edge lies at a point near k = (0.44, 0, −0.56): 3.53 mₑ along c, 3.82 along b and 74 normal to the bc plane, with a harmonic mean of 5.37. Their density-of-states mass, with all bands and valleys, is 7.12 mₑ. At the edge's own wavevector, the next band lies 0.02 eV lower. Among the states within 0.1 eV of the edge, that vertical distance falls to zero.", "HSE06 puts the valence top at zone-boundary point k = (1, 0, −0.5), so the holes' masses may differ from these."]}, "run_times": {"this_property": ["r²SCAN+rVV10 single point with band energies, 6 runs (70 atoms, 15 k-points): from 9 s (bands at 1 k-point) to 1.8 min (bands at 320 k-points) on 16 vCPUs (AMD EPYC), summing to 6.0 min.", "BoltzTraP2, band interpolation and Boltzmann transport (70 atoms, 14 bands, 306 irreducible k-points): 7 s on 4 vCPUs (Intel Xeon).", "Together these used 97 vCPU-minutes."]}}